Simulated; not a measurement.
{"property": "XPS core-level shifts at a defect", "host": "silicon", "formula": "Si", "space_group": "Fd-3m", "defect": "Sb on a site of Si next to an interstitial N", "symbol": "Sb_Si–N_i(+2)", "charge": 2, "series": ["Core-level shifts of N in silicon", "Core-level shifts of Sb in silicon", "Core-level shifts of the host's atoms around a guest on a site of Si next to an interstitial N in silicon"], "method": "Every value is calculated by DFT, and not measured, in the plane-wave PAW program VASP 6.6.1. The cell has 216 sites, on a lattice from r²SCAN in our DFT code, with one mean-value k-point, a cutoff of 410 eV and the PAW files N, Sb_d_GW and Si_GW. The start is the lowest state of this charge in an earlier search of many sites, shapes and spins, in r²SCAN and HSE06. Its relaxation is in the meta-GGA r²SCAN, as a closed shell. That state's bonds, charges and core levels are used to choose at most three atoms, within 5.5 Å of the defect. On that structure, r²SCAN, the screened hybrid HSE06 and the GGA PBEsol give each one's binding energy as the difference of two total energies (ΔSCF), without and with a whole core hole. Its electron leaves the cell, the valence electrons relax, and the atoms and the other core electrons are held. The hole has no spin, and there is no spin–orbit coupling. Such an energy holds a constant of the PAW file, so only its shift is given, from a reference in the same supercell. Our own code aligns each cell with the perfect one by its far atoms' core levels, and takes out the potential of a charged defect's images, as Kumagai and Oba's point charges (Phys. Rev. B 89, 195205) in the crystal's calculated static permittivity. The warm-ups start from neutral atoms' density, which in a charged cell draws a harmless warning from VASP's mixer (BRMIX).", "definitions": "A positive shift is to a higher binding energy. It's that between two peaks of one sample, with one Fermi level, in the limit of few defects. A defect that moves the Fermi level also moves all the peaks together, which isn't counted. A charged defect's own potential is counted, with no screening by free carriers or by a nearby defect of the other sign. The initial-state part is from the Kohn–Sham core level in the ground state, and the screening part is the rest, which is negative where the electrons screen the hole better than at the reference. The final state is the one that an SCF with a closed shell reached, and there are no satellites, widths or intensities. Few atoms lie beside a dilute defect, so a shift doesn't show that its peak could be seen. A small v is a vacancy.", "lab_check": "This method missed its lab check, whose mark was a mean miss of 25%. On 36 shifts of a host's atom with one or two known bonds changed, r²SCAN's mean miss was 0.63 eV, or 56% of the measured shifts' mean size (59% in HSE06 and 52% in PBEsol). Of the 34 that were measured at 0.3 eV or more, it gave 33 the right sign and 1 almost no shift, but it gave the smaller shift of Si–H in silicon the wrong sign. All are lines of O, C, Si, Ge or As, so no metal's line was checked, and none was measured at a lone defect in a bulk crystal. They are of the same bond at a surface, at an interface or in a film, where its strain, screening and charge differ. Our shift was too large in 13 of the 14 where our defect was charged (mostly O–H), and too small in 15 of the 22 where it was neutral. On 6 shifts between two forms of a guest, mostly in heavily doped or implanted samples, r²SCAN's mean miss was 2.55 eV (89%), with every sign right. Most of that miss is from two shifts in SiO₂ between forms of opposite charge, which it made about 2.5 times too large.", "known_error": "In our tests in r²SCAN, a cell about twice as large moved 35 shifts at 16 charged defects by a mean 0.02 eV (1.5% of their mean size) and at most 0.08, and 12 shifts at 6 neutral ones by a mean 0.04 eV (6%) and at most 0.15, at a deep defect in silicon. A cutoff of 600 eV with harder PAW files for the light elements moved 20 shifts by a mean 0.01 eV (0.7%). Like atoms' core levels in the perfect cells differ by up to 0.04 eV, and mostly by under 0.01, so a shift of under 0.1 eV means little. Searching 61 defects again, with three times the random moves, found a lower state at 7 of their 183 stable charges (4%).", "notes": ["With one k-point, atoms that should be alike beside a deep defect in silicon can differ in their places and shifts, and the most shifted of them is the one given. ", "In our tests on a few gas molecules, the frozen core of this PAW file for Si made Si 2p shifts about 10% larger than all-electron ΔSCF's in PySCF with bonds to F or Cl, and about 20% with bonds to O."], "lines": [{"line": "N 1s", "atom": "N1", "which": "the defect's own N", "neighbours_in_r²SCAN": "3 Si at 1.70 to 1.79 Å", "against": "the line of N_Si(-1) in the same crystal", "shift_eV": {"r²SCAN": 0.94, "HSE06": 1.01, "PBEsol": 0.83}, "agreement_between_methods": "The three methods agree on the sign. They span 0.18 eV, or 19% of their mean size.", "parts_in_r²SCAN_eV": {"initial_state": 0.59, "screening": 0.35}, "alignment_and_images_included_in_r²SCAN_eV": 0.69, "reference_sites_in_r²SCAN": [{"neighbours": "3 Si at 1.83 Å"}]}, {"line": "Sb 3d", "atom": "Sb2", "which": "the defect's own Sb", "neighbours_in_r²SCAN": "4 Si at 2.57 to 2.69 Å", "against": "the line of Sb_Si(+1) in the same crystal", "shift_eV": {"r²SCAN": 0.24, "HSE06": 0.29, "PBEsol": 0.22}, "agreement_between_methods": "The three methods agree on the sign. They span 0.07 eV, or 28% of their mean size.", "parts_in_r²SCAN_eV": {"initial_state": 0.31, "screening": -0.07}, "alignment_and_images_included_in_r²SCAN_eV": 0.21, "reference_sites_in_r²SCAN": [{"neighbours": "4 Si at 2.56 Å"}]}, {"line": "Si 2p", "atom": "Si4", "which": "the Si whose bonds the defect changes most, or one of several such, which is on or near a site of its own, 1.7 Å from the nearest part of the defect", "neighbours_in_r²SCAN": "1 N at 1.75 Å, 2 Si at 2.32 Å and 1 Sb at 2.69 Å", "against": "the line of Si in the perfect crystal", "shift_eV": {"r²SCAN": 1.69, "HSE06": 1.75, "PBEsol": 1.52}, "agreement_between_methods": "The three methods agree on the sign. They span 0.23 eV, or 14% of their mean size.", "parts_in_r²SCAN_eV": {"initial_state": 1.6, "screening": 0.09}, "alignment_and_images_included_in_r²SCAN_eV": 0.45, "reference_sites_in_r²SCAN": [{"neighbours": "4 Si at 2.36 Å"}]}], "structure_in_r²SCAN": {"shape": "One N lies between the sites, with 3 Si at 1.70 to 1.79 Å. One Sb lies on a 4-fold site of Si, with 4 Si at 2.57 to 2.69 Å. Those two atoms are 3.80 Å apart.", "largest_force_eV_per_Å": 0.02, "triplet_above_the_closed_shell_at_this_structure_and_k_point_eV": 0.5, "nearest_and_most_shifted_atoms": {"columns": "atom, x, y and z (Å from the defect's middle), and initial-state shift (eV; N 1s, Sb 3d and Si 2p) from its own site in the perfect crystal, or for one of the defect's own atoms from its reference", "rows": ["N1 -0.524 -1.294 -1.290 +0.59", "Sb2 0.524 1.294 1.290 +0.31", "Si3 1.178 -1.241 -1.245 +1.69", "Si4 -1.221 -0.162 -0.156 +1.60", "Si5 -1.072 -2.496 -2.494 +1.21", "Si6 2.019 -0.015 2.926 +0.87", "Si7 2.024 2.929 -0.016 +0.86", "Si8 -0.901 2.862 2.866 +0.98", "Si9 -2.268 -4.031 -1.211 +0.34", "Si10 -2.268 -1.213 -4.028 +0.34", "Si11 -2.292 1.531 -1.328 +0.49", "Si12 -2.291 -1.332 1.538 +0.49", "Si13 2.106 -2.720 0.234 +0.62", "Si14 2.108 0.234 -2.722 +0.62", "Si15 -3.631 -2.662 0.135 +0.42", "Si16 -3.632 0.134 -2.661 +0.41", "Si17 0.535 -3.813 -3.812 +0.72"]}, "references": {"N_Si(-1)": "One N lies 0.76 Å from a 4-fold site of Si, with 3 Si at 1.83 Å.", "Sb_Si(+1)": "One Sb lies on a 4-fold site of Si, with 4 Si at 2.56 Å."}, "primitive_cell_Å": ["0.0000 2.7221 -2.7221", "-2.7221 -2.7221 0.0000", "0.0000 2.7221 2.7221"], "supercell_matrix": [[-3, -6, -3], [-3, 0, 3], [-3, 0, -3]], "nearest_image_Å": 16.3}, "run_times": ["r²SCAN relaxation in VASP, with core levels and a triplet's single point, 3 runs (216 to 217 atoms): 1,503 to 1,553 s each on 16 vCPUs (AMD EPYC).", "r²SCAN relaxation of the perfect cell in VASP, with core levels and Bader charges (216 atoms): 645 s on 16 vCPUs (AMD EPYC).", "r²SCAN single point in VASP, and its Bader charges in critic2 (216 atoms): 600 s on 16 vCPUs (AMD EPYC).", "r²SCAN single points without a core hole and with each, in VASP, from a semilocal warm-up, 4 runs (216 to 217 atoms): 929 to 2,786 s each on 16 vCPUs (AMD EPYC, Intel Xeon).", "HSE06 single point without a core hole, in VASP, from a semilocal warm-up, 4 runs (216 to 217 atoms): 1,399 to 3,203 s each on 16 vCPUs (AMD EPYC).", "HSE06 single point with a core hole, in VASP, from a semilocal warm-up, 6 runs (216 to 217 atoms): 1,426 to 2,887 s each on 16 vCPUs (AMD EPYC, Intel Xeon).", "PBEsol single points without a core hole and with each, in VASP, from a semilocal warm-up, 4 runs (216 to 217 atoms): 415 to 1,307 s each on 16 vCPUs (AMD EPYC).", "PBEsol single point without a core hole, in VASP, from a semilocal warm-up (216 atoms): 205 s on 16 vCPUs (AMD EPYC)."]}